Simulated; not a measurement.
{"formula": "La5Pd2O12", "space_group": "C2/m", "property": "relaxed structure and formation energy", "method": {"name": "r²SCAN", "program": "dft", "known_error": "On oxides and halides in our tests, it missed measured formation enthalpies by 0.07 eV per atom and volumes by 1% on average. Its competing phases and elements may have used one too. Put on one zero, their energies agreed within 0.13 meV per atom in nine of ten, but about one magnetic run in fifty ended in another state."}, "notes": ["A learned potential took the relaxation's first steps, and DFT finished it. No distortion of lower symmetry was looked for, except any that an order of spins or orbitals brings, so the crystal may be unstable against one.", "The hull is built from a list of measured and predicted phases of these elements, in the same method. Most of those were relaxed by a learned potential and then loosely by DFT, which in a few left the potential's cell as it was.", "In our tests the cohesive energies of 22 transition metals missed by 0.4 eV per atom on average, and a compound carries its elements' errors in proportion.", "The states at the Fermi level are averaged over about 0.1 eV.", "A label such as La1 counts that element's sites, in the structure's order.", "The formation energy is relative to double hcp La, fcc Pd (ferromagnetic in r²SCAN, unlike the real metal; the moments lower that metal by about 10 meV per Pd atom) and O₂ molecules.", "Our list of phases has no other structure of this formula, so none was compared.", "Without a U, r²SCAN can turn an insulating oxide or halide with moments into a metal.", "r²SCAN can give a metal moments that are too large, or that the real one lacks, and can choose the wrong order."], "values": {"formation_energy_eV_per_atom": -2.641, "energy_above_hull_meV_per_atom": 0, "cohesive_energy_eV_per_atom": 5.9, "band_gap_eV": 0.0, "states_at_fermi_level_per_eV_per_atom": 0.38, "unenhanced_sommerfeld_coefficient_mJ_per_K2_per_mol_of_atoms": 0.91, "density_g_per_cm3": 6.27, "volume_Å3_per_atom": 15.32, "magnetic_order": "ferromagnetic", "kind_of_order_is_decided_in_this_method": true, "net_moment_μB_per_formula_unit": 1.0, "dimensions_of_bonding": 3, "is_polar": false, "nearest_neighbours_Å": {"Pd–O": 1.98, "La–O": 2.4}, "neighbours": {"La1": "6 O (4 at 2.43 and 2 at 2.55 Å) [LaO₆ octahedron, angles 77 to 103°]", "La2 and La3": "7 O at 2.40 to 2.52 Å", "Pd": "6 O (4 at 1.98 and 2 at 2.03 Å) [PdO₆ octahedron, angles 81 to 99°]", "O1": "2 Pd at 1.98 Å (98° apart) and 1 La at 2.55 Å", "O2": "2 Pd at 2.03 Å (99° apart) and 2 La at 2.50 and 2.51 Å", "O3": "4 La (2 at 2.43 and 2 at 2.46 Å)", "O4": "1 Pd at 1.98 Å and 3 La (1 at 2.40, 1 at 2.51 and 1 at 2.52 Å)"}, "shortest_distances_of_other_pairs_Å": {"Pd–Pd": 3.0, "La–Pd": 3.49, "La–La": 3.7}, "lowest_mixture_of_other_formulas": [{"formula": "La2O2(O2)", "space_group": "C2/m", "share_of_atoms": 0.474, "formation_energy_eV_per_atom": -3.141, "structure_is_by_analogy": true}, {"formula": "La2Pd2O7", "space_group": "Fd-3m", "share_of_atoms": 0.289, "formation_energy_eV_per_atom": -2.019, "structure_is_from": "Alexandria"}, {"formula": "La2Pd2O5", "space_group": "P4_2/m", "share_of_atoms": 0.237, "formation_energy_eV_per_atom": -2.401, "structure_is_from": "the Materials Project"}], "energy_above_that_mixture_meV_per_atom": 0}, "structure": {"cell": {"a": 12.972, "b": 6.096, "c": 7.704, "beta": 107.12}, "sites": [["La", "2a", 0, 0, 0], ["La", "4i", 0.305, 0, 0.6628], ["La", "4i", 0.3068, 0, 0.1433], ["Pd", "4h", 0, 0.2457, 0.5], ["O", "4i", 0.0001, 0, 0.669], ["O", "4i", 0.499, 0, 0.6701], ["O", "8j", 0.1536, 0.2477, 0.0773], ["O", "8j", 0.1599, 0.261, 0.5794]], "relaxed_in": "r²SCAN", "before_relaxation": {"source": "a guess, made by putting other elements into another crystal's structure, and relaxing or resizing it with learned potentials", "space_group": "C2/m", "cell": {"a": 12.986, "b": 6.074, "c": 7.689, "beta": 107.33}, "sites": [["La", "2a", 0, 0, 0], ["La", "4i", 0.3062, 0, 0.6624], ["La", "4i", 0.3069, 0, 0.1447], ["Pd", "4h", 0, 0.2464, 0.5], ["O", "4i", 0.0028, 0, 0.6716], ["O", "4i", 0.4997, 0, 0.672], ["O", "8j", 0.1539, 0.2481, 0.0768], ["O", "8j", 0.1613, 0.2611, 0.5803]]}}, "notes_on_the_results": {"notes": ["Through its 6 O, La1 shares edges with 2 La, and corners with 8 La (La–O–La 123 to 124°) and 4 Pd. Through its 7 O, La2 shares edges with 6 La and 2 Pd, and corners with 3 La and 2 Pd. Through its 7 O, La3 shares edges with 7 La and 2 Pd, and corners with 3 La. Through its 6 O, Pd shares edges with 4 La and 2 Pd, and corners with 4 La.", "The relaxed crystal is itself among the listed phases, one built by analogy with a form of La₅Sn₂O₁₂."]}, "run_times": {"relaxation_and_ground_state": ["The learned potential PET-MAD, first guess at the structure, which DFT may not use (19 atoms): 12 s on 4 vCPUs (AMD EPYC).", "r²SCAN single point (19 atoms, 36 k-points, spin-polarised): 31 s on 4 vCPUs (AMD EPYC).", "r²SCAN single point, 11 runs: from 9 s (19 atoms, 120 k-points, light settings) to 36 s (19 atoms, 300 k-points, spin-polarised) on 16 vCPUs (AMD EPYC), summing to 4.1 min.", "r²SCAN relaxation, 2 runs (19 atoms): 20 s (144 k-points, 5 steps) and 38 s (135 k-points, spin-polarised, 6 steps) on 16 vCPUs (AMD EPYC).", "r²SCAN single point with band energies, 2 runs (19 atoms, 300 k-points, spin-polarised): 61 s (bands at 39 k-points) and 76 s (bands at 238 k-points) on 16 vCPUs.", "Together these used 2.0 vCPU-hours."]}}